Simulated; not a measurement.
{"formula": "Pu3As2O2", "space_group": "C2/m", "property": "relaxed structure and formation energy", "method": {"name": "r²SCAN", "program": "dft", "known_error": "On compounds of Pa to Cm in our tests, with or without rVV10, it missed over 50 measured formation enthalpies by 0.07 to 0.08 eV per atom and 147 volumes by 2.2% on average."}, "notes": ["A learned potential took the relaxation's first steps, and DFT finished it. No distortion of lower symmetry was looked for, except any that an order of spins or orbitals brings, so the crystal may be unstable against one.", "The values with spin–orbit coupling rest on a further run, with no atom moved and the spins started along c. All the others leave it out. With Pa to Cm we haven't tested the coupling's effect on the formation energy against measurement, and it can differ much between functionals and between programs.", "The hull is built from a list of measured and predicted phases of these elements, in the same method. Most of those were relaxed by a learned potential and then loosely by DFT, which in a few left the potential's cell as it was.", "In our tests the cohesive energies of Th to Cm missed by up to 1 eV per atom.", "The density takes Pu's mass number as 244.", "The states at the Fermi level are averaged over about 0.1 eV.", "A label such as Pu1 counts that element's sites, in the structure's order.", "Our list of phases has no other structure of this formula, so none was compared.", "A partly filled 5f shell has several states in r²SCAN, and a calculation can end in one that is up to 0.1 eV per atom above the lowest, with another gap and another ranking of the magnetic orders. In our tests, r²SCAN's volumes for metals with moments on plutonium ran from 6% too small to 10% too large.", "The moments on plutonium are the spins alone, without the orbital moment, which opposes the spin and is usually as large or larger. The real moments on plutonium, and their order, may be quite different, and in many such metals they vanish. With five 5f electrons plutonium's real moment is about 1 μB at most, and with six it is zero, so a larger spin here doesn't mean a larger real moment.", "Plutonium has no stable isotope, so this crystal is radioactive.", "DFT can miss strong correlation in the 5f bands of plutonium, so the real states at the Fermi level may be quite different.", "r²SCAN can give a metal moments that are too large, or that the real one lacks, and can choose the wrong order."], "caution": "Some of these results are doubtful; see the notes after them.", "values": {"formation_energy_eV_per_atom": -2.346, "energy_above_hull_meV_per_atom": 1, "cohesive_energy_eV_per_atom": 5.37, "band_gap_eV": 0.0, "states_at_fermi_level_per_eV_per_atom": 0.75, "unenhanced_sommerfeld_coefficient_mJ_per_K2_per_mol_of_atoms": 1.77, "density_g_per_cm3": 10.73, "volume_Å3_per_atom": 20.2, "magnetic_order": "ferromagnetic", "kind_of_order_is_decided_in_this_method": true, "net_moment_μB_per_formula_unit": 14.0, "formation_energy_with_spin_orbit_eV_per_atom": -2.347, "band_gap_with_spin_orbit_eV": 0.0, "states_at_fermi_level_with_spin_orbit_per_eV_per_atom": 0.93, "dimensions_of_bonding": 3, "is_polar": false, "nearest_neighbours_Å": {"Pu–O": 2.27, "Pu–As": 2.85}, "neighbours": {"Pu1": "2 O at 2.27 Å (180° apart) and 4 As at 2.85 Å [PuO₂As₄ octahedron, angles 87 to 93°]", "Pu2": "3 O (2 at 2.31 and 1 at 2.38 Å) and 5 As (2 at 3.05, 1 at 3.26 and 2 at 3.45 Å) [PuO₃As₅ square antiprism]", "As": "7 Pu at 2.85 to 3.45 Å", "O": "4 Pu (1 at 2.27, 2 at 2.31 and 1 at 2.38 Å)"}, "shortest_distances_of_other_pairs_Å": {"Pu–Pu": 3.64}, "lowest_mixture_of_other_formulas": [{"formula": "PuAs", "space_group": "Fm-3m", "share_of_atoms": 0.524, "formation_energy_eV_per_atom": -1.414, "structure_is_from": "the Materials Project"}, {"formula": "Pu13O24", "space_group": "P1", "share_of_atoms": 0.441, "formation_energy_eV_per_atom": -3.567, "structure_is_by_analogy": true}, {"formula": "PuAs2", "space_group": "P2_1/c", "share_of_atoms": 0.036, "formation_energy_eV_per_atom": -0.972, "structure_is_by_analogy": true}], "energy_above_that_mixture_meV_per_atom": 1}, "structure": {"cell": {"a": 12.088, "b": 3.922, "c": 7.024, "beta": 121.87}, "sites": [["Pu", "2a", 0, 0, 0], ["Pu", "4i", 0.1875, 0, 0.73], ["As", "4i", 0.4335, 0, 0.6606], ["O", "4i", 0.2095, 0, 0.0876]], "relaxed_in": "r²SCAN", "before_relaxation": {"source": "a calculated one from the Alexandria database", "space_group": "C2/m", "cell": {"a": 12.055, "b": 3.916, "c": 6.952, "beta": 122.13}, "sites": [["Pu", "2a", 0, 0, 0], ["Pu", "4i", 0.1878, 0, 0.734], ["As", "4i", 0.4345, 0, 0.6587], ["O", "4i", 0.2057, 0, 0.0877]]}}, "notes_on_the_results": {"notes": ["Through its 4 As and 2 O, Pu1 shares faces with 2 Pu, edges with 8 Pu, and corners with 8 Pu (Pu–As–Pu 116 to 170°). Through its 5 As and 3 O, Pu2 shares faces with 4 Pu, edges with 9 Pu, and corners with 8 Pu.", "The formation energy is relative to distorted δ-Pu (not its usual form, antiferromagnetic in r²SCAN, unlike the real metal), black As (not its usual form) and O₂ molecules.", "The relaxed crystal is itself among the listed phases, one from Alexandria.", "Spin–orbit coupling's change in the states at the Fermi level is so large that it may come from a sharp peak in the density of states, and is then unreliable."]}, "run_times": {"relaxation_and_ground_state": ["The learned potential PET-OMat, first guess at the structure, which DFT may not use (7 atoms): 10 s on 4 vCPUs (AMD EPYC).", "r²SCAN single point, 4 runs (7 atoms, spin-polarised): from 67 s (72 k-points) to 4.7 min (300 k-points, light settings) on 4 vCPUs (Intel Xeon), summing to 10 min.", "r²SCAN single point, 15 runs (spin-polarised): from 45 s (7 atoms, 360 k-points, light settings) to 12 min (14 atoms, 180 k-points, light settings) on 16 vCPUs (Intel Xeon), summing to 68 min.", "r²SCAN single point (14 atoms, 320 k-points, spin-polarised): 11 min on 32 vCPUs (Intel Xeon).", "r²SCAN relaxation, 3 runs (spin-polarised): from 2.4 min (7 atoms, 288 k-points, 9 steps) to 13 min (28 atoms, 72 k-points, 7 steps) on 16 vCPUs (Intel Xeon), summing to 22 min.", "r²SCAN single point, with its SCF unconverged (14 atoms, 320 k-points, spin-polarised): 6.4 min on 16 vCPUs (Intel Xeon).", "r²SCAN single point with band energies, 2 runs (7 atoms, 640 k-points, spin-polarised): 2.5 min (bands at 17 k-points) and 3.1 min (bands at 432 k-points) on 16 vCPUs (Intel Xeon).", "r²SCAN single point with density of states (7 atoms, 135 k-points, 1,080-point k-mesh for the density of states, spin-polarised): 60 s on 16 vCPUs (Intel Xeon).", "r²SCAN+SOC single point with density of states (7 atoms, 135 k-points, 1,080-point k-mesh for the density of states): 4.0 min on 16 vCPUs (Intel Xeon).", "Together these used 35 vCPU-hours."]}}